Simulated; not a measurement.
{"material": "YGa₂ on InGaAs₂(001)", "family": "metallic compounds on III–V and II–VI semiconductors", "design": {"semiconductor": "InGaAs2", "face": "(001)", "contact": "YGa2"}, "name": "YGa₂ on InGaAs₂(001)", "semiconductor": "InGaAs2", "semiconductor_face": "(001)", "contact": "YGa2", "contact_structure": "relaxed from COD 1523117", "contact_space_group": "P6/mmm", "spin": "none, so any magnetic order is left out", "terminating_element": null, "segregated_element": null, "method": "Periodic cells of alternating semiconductor and contact, each with two interfaces and its own orientation of the contact, which takes the strain. The learned potential PET-MAD chose each cell's endings and arrangement. Our DFT code then relaxed all but the semiconductor's middle in r²SCAN (PAW, 480 eV). A barrier joins r²SCAN's Fermi level to the bulk's HSE06 band edges through the electrostatic potential in that middle, with spin–orbit coupling in the valence edge. It and the interface energy are means of the cell's two interfaces. The interface energy is against the bulk semiconductor and the strained contact, whose strain energy is the learned potential's, at the chemical potentials given, which are in the middle of any range that is left free, and against the pure element for any added atoms. That with no reservoir has each cell at the potentials that favour it least, of those that the two crystals allow with the difference between the two mixed elements held as given. A relaxation has settled once its forces are under 0.12 eV/Å and the next step promises under 0.03 eV, or once they are under 0.35 eV/Å and two steps have gained under 0.03 eV.", "check_against_measurements": {"summary": "This method failed its comparison with measurements on such contacts. Against 47 published barriers of cleanly laid contacts on III–V crystals, nearly all pure metals and two on an antimony-covered face, it was 0.30 eV off (root mean square), and 0.19 eV too low on average. The difference between two contacts on one crystal was 0.22 eV off, which is worse than the 0.17 eV of predicting none, though the difference between two semiconductors under one metal did beat that. These compounds, the ordered alloys and interface energies are unchecked. So these values are this method's, and aren't known to be a real contact's.", "properties": {}}, "notes": ["arsenic's chemical potential is against its layers as r²SCAN relaxed them, which lie much further apart than in grey arsenic", "every interface is clean and at 0 K; the search lets the outer 3 to 4 Å of each crystal mix, which for a reactive metal can take up most or all of the contact, as that may be only 11 Å thick", "the search is short and can miss the lowest arrangement, and the barriers have no image lowering or band bending", "the k-mesh is shifted to leave out the zone's centre, so states at a band's very edge aren't sampled; a negative barrier means that the Fermi level lies in the band, and its size is rough", "VASP supplied the band edges' small steps from the k-mesh to the true extrema, and the spin–orbit shift", "the two mixed elements' chemical potentials differ as the energies of formation of InAs and GaAs do, or as nearly as the contact allows", "InGaAs₂ is an ordered crystal, which stands for the alloy with equal parts"], "caution": "Some of these results are doubtful; see the notes after them.", "electron_barrier_eV": -0.33, "hole_barrier_eV": 0.85, "hse06_band_gap_eV": 0.52, "interface_energy_J_per_m2": 0.07, "interface_energy_with_no_reservoir_J_per_m2": 0.65, "values_are": "means over the cells", "cells_without_a_result": 0, "barrier_standard_error_eV": 0.3, "barrier_standard_error_is": "from the difference between a cell's two interfaces", "chemical_potentials_against_the_elements_eV": {"In": -0.36, "Ga": -0.49, "As": -0.36, "Y": -1.37}, "cells": [{"contact_face": "(10-10)", "contact_strains_percent": [0.4, -0.5], "area_angstrom2": 69.0, "formula": "As35Ga46In16Y20", "electron_barrier_eV": -0.25, "hole_barrier_eV": 0.77, "interface_energy_J_per_m2": 0.04, "rough_electron_barriers_at_the_semiconductors_upper_and_lower_faces_from_the_field_in_its_middle_eV": [0.31, -0.82], "k_mesh": [4, 4, 1], "largest_force_eV_per_angstrom": 0.086, "relaxation_settled": true, "thickest_mixed_layer_angstrom": 0.0, "contact_atoms": 52, "contact_atoms_over_3.6_angstrom_from_the_semiconductors": 37, "structure_from_the_learned_potential": {"lattice_angstrom": [[8.308, 0.0, 0.0], [0.0, 8.308, 0.0], [-4.083, -0.009, 40.033]], "species": ["Ga", "Ga", "Ga", "Ga", "Ga", "Ga", "Ga", "Ga", "Y", "Y", "Y", "Y", "As", "As", "As", "As", "In", "In", "In", "In", "As", "As", "As", "As", "Ga", "Ga", "Ga", "Ga", "As", "As", "As", "As", "In", "In", "In", "In", "As", "As", "As", "As", "Ga", "Ga", "Ga", "Ga", "As", "As", "As", "As", "In", "In", "In", "In", "As", "As", "As", "As", "Ga", "Ga", "Ga", "Ga", "As", "As", "As", "As", "In", "In", "In", "In", "As", "As", "As", "As", "Ga", "Ga", "As", "As", "As", "Y", "Y", "Y", "Y", "Ga", "Ga", "Ga", "Ga", "Ga", "Ga", "Ga", "Ga", "Y", "Y", "Y", "Y", "Ga", "Ga", "Ga", "Ga", "Ga", "Ga", "Ga", "Ga", "Y", "Y", "Y", "Y", "Ga", "Ga", "Ga", "Ga", "Ga", "Ga", "Ga", "Ga", "Y", "Y", "Y", "Y"], "cartesian_positions_angstrom": [[5.893, 6.231, -15.61], [1.739, 6.233, -15.605], [5.893, 2.079, -15.61], [1.739, 2.077, -15.604], [2.346, 4.155, -14.496], [6.498, 4.155, -14.494], [2.347, 0.001, -14.493], [6.498, 0.001, -14.498], [4.067, 2.081, -13.301], [4.067, 6.234, -13.301], [8.219, 2.08, -13.3], [8.219, 6.235, -13.3], [5.971, 0.004, -12.032], [1.816, 0.004, -12.029], [1.817, 4.158, -12.031], [5.971, 4.158, -12.03], [2.112, 6.236, -10.277], [2.112, 2.083, -10.277], [6.266, 6.238, -10.276], [6.266, 2.082, -10.276], [4.183, 2.083, -8.703], [0.029, 6.237, -8.703], [4.183, 6.237, -8.703], [0.029, 2.083, -8.703], [0.002, 0.006, -7.285], [8.31, 4.16, -7.285], [4.156, 0.006, -7.285], [4.156, 4.16, -7.285], [6.234, 8.308, -5.956], [6.234, 4.154, -5.956], [2.08, 0.0, -5.956], [2.08, 4.154, -5.956], [6.231, 6.231, -4.323], [6.231, 2.077, -4.323], [2.077, 6.231, -4.323], [2.077, 2.077, -4.323], [0.0, 6.231, -2.726], [8.308, 2.077, -2.726], [4.154, 6.231, -2.726], [4.154, 2.077, -2.726], [0.0, 0.0, -1.363], [8.308, 4.154, -1.363], [4.154, 0.0, -1.363], [4.154, 4.154, -1.363], [6.231, 8.308, 0.0], [6.231, 4.154, 0.0], [2.077, 0.0, 0.0], [2.077, 4.154, 0.0], [6.231, 6.231, 1.597], [6.231, 2.077, 1.597], [2.077, 6.231, 1.597], [2.077, 2.077, 1.597], [0.0, 6.231, 3.195], [8.308, 2.077, 3.195], [4.154, 6.231, 3.195], [4.154, 2.077, 3.195], [0.0, 0.0, 4.557], [8.308, 4.154, 4.557], [4.154, 0.0, 4.557], [4.154, 4.154, 4.557], [6.23, 8.302, 5.898], [6.231, 4.149, 5.971], [2.078, -0.007, 5.886], [2.078, 4.149, 5.928], [2.068, 6.251, 7.508], [2.07, 2.044, 7.506], [6.22, 6.272, 7.553], [6.222, 2.025, 7.553], [0.021, 6.477, 9.155], [0.024, 1.821, 9.158], [4.122, 6.475, 9.164], [4.123, 1.822, 9.165], [4.045, 4.148, 9.674], [8.284, 4.149, 9.675], [6.202, 4.149, 11.319], [2.046, 4.146, 11.354], [6.232, -0.005, 11.372], [8.274, 6.29, 12.197], [8.274, 2.009, 12.198], [4.253, 6.28, 12.21], [4.252, 2.02, 12.214], [2.144, -0.005, 13.192], [6.598, 4.15, 13.697], [6.39, -0.005, 13.735], [2.294, 4.149, 13.744], [1.999, 6.348, 14.722], [1.996, 1.951, 14.722], [6.047, 2.093, 14.833], [6.04, 6.206, 14.833], [4.19, 4.147, 16.05], [4.155, -0.005, 15.99], [0.064, 4.148, 16.034], [0.045, -0.006, 16.017], [6.388, 2.078, 17.219], [6.389, 6.218, 17.218], [2.182, 2.058, 17.163], [2.182, 6.24, 17.162], [6.201, 4.148, 18.431], [6.183, -0.006, 18.407], [2.083, 4.149, 18.389], [2.078, -0.006, 18.416], [4.175, 6.224, 19.613], [4.175, 2.072, 19.613], [0.023, 6.227, 19.619], [0.022, 2.069, 19.62], [6.13, 4.148, 20.833], [6.132, -0.006, 20.818], [1.97, 4.148, 20.807], [1.974, -0.006, 20.821], [6.427, 6.228, 22.03], [6.428, 2.068, 22.03], [2.281, 6.222, 22.024], [2.281, 2.074, 22.024], [4.183, -0.008, 23.19], [4.182, 4.146, 23.193], [0.028, -0.008, 23.188], [0.028, 4.147, 23.186]]}, "structure_relaxed_in_r2scan": {"lattice_angstrom": [[8.308, 0.0, 0.0], [0.0, 8.308, 0.0], [-4.103, -0.001, 40.116]], "species": ["Ga", "Ga", "Ga", "Ga", "Ga", "Ga", "Ga", "Ga", "Y", "Y", "Y", "Y", "As", "As", "As", "As", "In", "In", "In", "In", "As", "As", "As", "As", "Ga", "Ga", "Ga", "Ga", "As", "As", "As", "As", "In", "In", "In", "In", "As", "As", "As", "As", "Ga", "Ga", "Ga", "Ga", "As", "As", "As", "As", "In", "In", "In", "In", "As", "As", "As", "As", "Ga", "Ga", "Ga", "Ga", "As", "As", "As", "As", "In", "In", "In", "In", "As", "As", "As", "As", "Ga", "Ga", "As", "As", "As", "Y", "Y", "Y", "Y", "Ga", "Ga", "Ga", "Ga", "Ga", "Ga", "Ga", "Ga", "Y", "Y", "Y", "Y", "Ga", "Ga", "Ga", "Ga", "Ga", "Ga", "Ga", "Ga", "Y", "Y", "Y", "Y", "Ga", "Ga", "Ga", "Ga", "Ga", "Ga", "Ga", "Ga", "Y", "Y", "Y", "Y"], "cartesian_positions_angstrom": [[6.022, 6.229, -15.627], [1.868, 6.229, -15.622], [6.022, 2.077, -15.627], [1.868, 2.076, -15.622], [2.265, 4.153, -14.471], [6.423, 4.153, -14.471], [2.259, -0.001, -14.472], [6.413, -0.001, -14.474], [4.089, 2.074, -13.324], [4.089, 6.232, -13.324], [8.242, 2.073, -13.324], [8.242, 6.233, -13.324], [6.01, -0.001, -12.016], [1.858, -0.001, -12.013], [1.847, 4.154, -12.016], [5.998, 4.154, -12.017], [2.09, 6.229, -10.306], [2.09, 2.079, -10.306], [6.247, 6.231, -10.306], [6.247, 2.076, -10.307], [4.166, 2.078, -8.697], [0.012, 6.23, -8.694], [4.166, 6.23, -8.697], [0.012, 2.077, -8.694], [-0.006, -0.0, -7.302], [8.303, 4.154, -7.301], [4.149, -0.0, -7.305], [4.148, 4.154, -7.303], [6.227, 8.308, -5.943], [6.228, 4.154, -5.943], [2.074, -0.0, -5.944], [2.074, 4.154, -5.942], [6.231, 6.231, -4.323], [6.231, 2.077, -4.323], [2.077, 6.231, -4.323], [2.077, 2.077, -4.323], [0.0, 6.231, -2.726], [8.308, 2.077, -2.726], [4.154, 6.231, -2.726], [4.154, 2.077, -2.726], [0.0, 0.0, -1.363], [8.308, 4.154, -1.363], [4.154, 0.0, -1.363], [4.154, 4.154, -1.363], [6.231, 8.308, 0.0], [6.231, 4.154, 0.0], [2.077, 0.0, 0.0], [2.077, 4.154, 0.0], [6.231, 6.231, 1.597], [6.231, 2.077, 1.597], [2.077, 6.231, 1.597], [2.077, 2.077, 1.597], [0.0, 6.231, 3.195], [8.308, 2.077, 3.195], [4.154, 6.231, 3.195], [4.154, 2.077, 3.195], [0.0, 0.0, 4.557], [8.308, 4.154, 4.557], [4.154, 0.0, 4.557], [4.154, 4.154, 4.557], [6.231, 8.308, 5.897], [6.233, 4.154, 5.96], [2.078, -0.001, 5.889], [2.077, 4.154, 5.916], [2.081, 6.247, 7.518], [2.081, 2.061, 7.518], [6.235, 6.272, 7.565], [6.235, 2.035, 7.564], [0.032, 6.484, 9.151], [0.032, 1.824, 9.151], [4.128, 6.481, 9.153], [4.128, 1.826, 9.152], [4.101, 4.153, 9.681], [8.393, 4.153, 9.682], [6.239, 4.153, 11.341], [2.08, 4.153, 11.366], [6.235, -0.001, 11.389], [8.232, 6.284, 12.25], [8.232, 2.022, 12.25], [4.229, 6.282, 12.244], [4.229, 2.025, 12.244], [2.072, -0.001, 13.235], [6.14, 4.152, 13.742], [6.181, -0.001, 13.758], [2.046, 4.154, 13.779], [2.118, 6.351, 14.75], [2.117, 1.956, 14.75], [6.317, 2.07, 14.876], [6.319, 6.236, 14.877], [4.162, 4.152, 16.09], [4.142, -0.001, 16.089], [-0.001, 4.152, 16.095], [0.041, -0.001, 16.073], [6.231, 2.08, 17.27], [6.231, 6.226, 17.27], [2.082, 2.069, 17.2], [2.082, 6.236, 17.2], [6.233, 4.153, 18.489], [6.239, -0.001, 18.475], [2.079, 4.153, 18.441], [2.079, -0.001, 18.471], [4.167, 6.229, 19.668], [4.167, 2.076, 19.667], [0.021, 6.23, 19.671], [0.021, 2.076, 19.671], [6.319, 4.152, 20.901], [6.313, -0.002, 20.888], [2.167, 4.152, 20.873], [2.163, -0.002, 20.891], [6.191, 6.231, 22.085], [6.191, 2.074, 22.085], [2.038, 6.226, 22.078], [2.038, 2.079, 22.078], [4.16, -0.002, 23.311], [4.161, 4.152, 23.308], [0.005, -0.002, 23.31], [0.008, 4.152, 23.306]]}}, {"contact_face": "(10-10)", "contact_strains_percent": [0.4, -0.5], "area_angstrom2": 86.3, "formula": "As44Ga60In20Y27", "electron_barrier_eV": -0.4, "hole_barrier_eV": 0.92, "interface_energy_J_per_m2": 0.11, "rough_electron_barriers_at_the_semiconductors_upper_and_lower_faces_from_the_field_in_its_middle_eV": [-0.19, -0.6], "k_mesh": [4, 4, 1], "largest_force_eV_per_angstrom": 0.083, "relaxation_settled": true, "thickest_mixed_layer_angstrom": 2.8, "contact_atoms": 67, "contact_atoms_over_3.6_angstrom_from_the_semiconductors": 46, "structure_from_the_learned_potential": {"lattice_angstrom": [[4.154, 8.308, 0.0], [-8.308, 4.154, 0.0], [0.964, -5.57, 41.367]], "species": ["Ga", "Ga", "Ga", "Ga", "Ga", "Ga", "Ga", "Ga", "Ga", "Ga", "Y", "Y", "Y", "Y", "Y", "As", "As", "As", "As", "As", "In", "In", "In", "In", "In", "Y", "As", "As", "As", "As", "As", "Ga", "Ga", "Ga", "Ga", "Ga", "As", "As", "As", "As", "As", "In", "In", "In", "In", "In", "As", "As", "As", "As", "As", "Ga", "Ga", "Ga", "Ga", "Ga", "As", "As", "As", "As", "As", "In", "In", "In", "In", "In", "As", "As", "As", "As", "As", "Ga", "Ga", "Ga", "Ga", "Ga", "As", "As", "As", "As", "As", "In", "In", "In", "In", "In", "As", "As", "As", "As", "As", "Ga", "Ga", "Ga", "Ga", "Ga", "Y", "As", "As", "As", "As", "Y", "Y", "Y", "Y", "Y", "Ga", "Ga", "Ga", "Ga", "Ga", "Ga", "Ga", "Ga", "Ga", "Ga", "Y", "Y", "Y", "Y", "Y", "Ga", "Ga", "Ga", "Ga", "Ga", "Ga", "Ga", "Ga", "Ga", "Ga", "Y", "Y", "Y", "Y", "Y", "Ga", "Ga", "Ga", "Ga", "Ga", "Ga", "Ga", "Ga", "Ga", "Ga", "Y", "Y", "Y", "Y", "Y"], "cartesian_positions_angstrom": [[-6.135, 8.266, -15.949], [-1.197, 1.669, -15.92], [-2.786, 10.733, -15.895], [-0.355, 7.488, -15.874], [-3.689, 4.901, -15.894], [3.862, 8.007, -14.87], [0.6, 5.53, -14.798], [-5.402, 6.263, -14.805], [-2.913, 2.897, -14.694], [-2.09, 8.735, -14.652], [-2.202, 5.927, -13.54], [-4.736, 9.448, -13.489], [1.162, 8.451, -13.426], [0.277, 2.741, -13.462], [-5.568, 3.662, -13.362], [-4.223, 12.335, -12.502], [-4.964, 6.704, -12.453], [0.681, 5.542, -12.365], [-2.543, 3.227, -12.264], [-1.511, 9.2, -12.246], [-2.068, 7.014, -10.694], [-2.214, 1.171, -10.408], [-6.069, 5.544, -10.295], [1.99, 6.628, -10.254], [-1.975, 10.981, -10.179], [-2.04, 4.243, -9.528], [0.002, 2.078, -8.929], [-4.141, 10.36, -8.801], [-4.064, 6.19, -8.684], [-0.094, 6.277, -8.668], [-4.077, 2.13, -8.609], [-4.21, 4.197, -7.157], [-4.117, 8.294, -7.355], [-0.046, 0.003, -7.393], [0.11, 4.162, -7.286], [-0.009, 8.329, -7.223], [-6.311, 4.16, -5.937], [2.137, 4.145, -5.953], [2.098, 8.308, -5.944], [-2.03, 4.143, -5.945], [-2.097, 8.32, -5.932], [-2.077, 10.385, -4.323], [-6.231, 6.231, -4.323], [2.077, 6.231, -4.323], [-2.077, 2.077, -4.323], [-2.077, 6.231, -4.323], [-4.154, 2.077, -2.726], [-4.154, 6.231, -2.726], [-4.154, 10.385, -2.726], [0.0, 2.077, -2.726], [0.0, 6.231, -2.726], [-4.154, 4.154, -1.363], [-4.154, 8.308, -1.363], [0.0, 0.0, -1.363], [0.0, 4.154, -1.363], [0.0, 8.308, -1.363], [-6.231, 4.154, 0.0], [2.077, 4.154, 0.0], [2.077, 8.308, 0.0], [-2.077, 4.154, 0.0], [-2.077, 8.308, 0.0], [-2.077, 10.385, 1.597], [-6.231, 6.231, 1.597], [2.077, 6.231, 1.597], [-2.077, 2.077, 1.597], [-2.077, 6.231, 1.597], [-4.154, 2.077, 3.195], [-4.154, 6.231, 3.195], [-4.154, 10.385, 3.195], [0.0, 2.077, 3.195], [0.0, 6.231, 3.195], [-4.154, 4.154, 4.557], [-4.154, 8.308, 4.557], [0.0, 0.0, 4.557], [0.0, 4.154, 4.557], [0.0, 8.308, 4.557], [-6.231, 4.044, 5.927], [2.068, 4.172, 5.929], [2.061, 8.327, 5.951], [-2.058, 4.205, 5.898], [-2.074, 8.293, 5.961], [-6.254, 6.166, 7.39], [-2.108, 2.168, 7.475], [-2.005, 6.218, 7.573], [2.018, 6.242, 7.555], [-2.151, 10.316, 7.625], [0.034, 2.086, 9.016], [-4.22, 6.213, 9.073], [-4.139, 2.11, 9.13], [-4.275, 10.324, 9.261], [0.037, 6.257, 9.442], [3.63, 8.376, 10.328], [0.8, 3.979, 10.432], [0.964, 8.514, 10.459], [-4.18, 4.128, 10.584], [-4.881, 8.375, 10.837], [-2.468, 6.537, 11.188], [-6.784, 4.391, 12.139], [-1.003, 3.626, 12.317], [-0.627, 8.749, 12.34], [2.382, 6.128, 12.538], [-6.261, 7.22, 13.317], [-3.111, 9.78, 13.303], [2.879, 8.895, 13.356], [-3.729, 3.76, 13.476], [-0.226, 6.221, 13.757], [-3.297, 6.679, 14.2], [-6.544, 4.299, 14.594], [0.174, 9.29, 14.621], [-0.663, 3.499, 14.759], [2.602, 5.905, 14.896], [-4.483, 8.194, 15.773], [-1.458, 10.687, 15.786], [-2.23, 5.067, 15.827], [0.291, 1.584, 15.845], [1.16, 7.51, 15.975], [0.843, 4.642, 17.096], [-1.645, 7.918, 17.086], [-4.134, 11.274, 17.102], [-2.509, 2.173, 17.002], [-4.978, 5.453, 17.001], [-1.973, 5.134, 18.249], [-4.432, 8.424, 18.216], [1.41, 7.694, 18.335], [-1.109, 10.971, 18.202], [0.57, 1.82, 18.243], [-0.973, 3.268, 19.434], [-3.463, 6.596, 19.473], [2.391, 5.776, 19.439], [-0.144, 9.127, 19.472], [-6.772, 4.11, 19.455], [-6.231, 7.132, 20.646], [-0.412, 6.295, 20.641], [-2.899, 9.606, 20.646], [2.928, 8.796, 20.694], [-3.735, 3.792, 20.65], [-0.686, 3.486, 21.835], [-3.192, 6.792, 21.87], [2.65, 5.984, 21.84], [0.15, 9.308, 21.87], [-6.498, 4.328, 21.854], [0.285, 1.631, 23.08], [-2.206, 4.914, 23.071], [-4.721, 8.273, 23.055], [1.107, 7.41, 23.059], [-1.396, 10.754, 23.046], [-4.979, 5.468, 24.226], [0.836, 4.621, 24.218], [-1.668, 7.946, 24.207], [-4.154, 11.298, 24.249], [-2.468, 2.114, 24.257]]}, "structure_relaxed_in_r2scan": {"lattice_angstrom": [[4.154, 8.308, 0.0], [-8.308, 4.154, 0.0], [0.88, -5.616, 41.357]], "species": ["Ga", "Ga", "Ga", "Ga", "Ga", "Ga", "Ga", "Ga", "Ga", "Ga", "Y", "Y", "Y", "Y", "Y", "As", "As", "As", "As", "As", "In", "In", "In", "In", "In", "Y", "As", "As", "As", "As", "As", "Ga", "Ga", "Ga", "Ga", "Ga", "As", "As", "As", "As", "As", "In", "In", "In", "In", "In", "As", "As", "As", "As", "As", "Ga", "Ga", "Ga", "Ga", "Ga", "As", "As", "As", "As", "As", "In", "In", "In", "In", "In", "As", "As", "As", "As", "As", "Ga", "Ga", "Ga", "Ga", "Ga", "As", "As", "As", "As", "As", "In", "In", "In", "In", "In", "As", "As", "As", "As", "As", "Ga", "Ga", "Ga", "Ga", "Ga", "Y", "As", "As", "As", "As", "Y", "Y", "Y", "Y", "Y", "Ga", "Ga", "Ga", "Ga", "Ga", "Ga", "Ga", "Ga", "Ga", "Ga", "Y", "Y", "Y", "Y", "Y", "Ga", "Ga", "Ga", "Ga", "Ga", "Ga", "Ga", "Ga", "Ga", "Ga", "Y", "Y", "Y", "Y", "Y", "Ga", "Ga", "Ga", "Ga", "Ga", "Ga", "Ga", "Ga", "Ga", "Ga", "Y", "Y", "Y", "Y", "Y"], "cartesian_positions_angstrom": [[-6.314, 8.199, -15.936], [-1.352, 1.549, -15.923], [-2.958, 10.707, -15.926], [-0.486, 7.382, -15.885], [-3.812, 4.864, -15.889], [4.153, 8.266, -14.806], [0.895, 5.79, -14.746], [-5.126, 6.502, -14.762], [-2.531, 3.225, -14.704], [-1.759, 9.036, -14.718], [-2.128, 6.086, -13.529], [-4.609, 9.525, -13.504], [1.209, 8.572, -13.452], [0.359, 2.816, -13.501], [-5.483, 3.752, -13.391], [-4.212, 12.392, -12.416], [-4.949, 6.775, -12.366], [0.638, 5.58, -12.347], [-2.594, 3.256, -12.237], [-1.522, 9.225, -12.262], [-2.167, 7.157, -10.634], [-2.164, 1.178, -10.392], [-6.108, 5.507, -10.297], [1.946, 6.648, -10.272], [-1.944, 10.956, -10.185], [-2.032, 4.329, -9.637], [-0.011, 2.099, -8.878], [-4.16, 10.367, -8.81], [-4.104, 6.171, -8.63], [-0.109, 6.267, -8.624], [-4.036, 2.139, -8.585], [-4.19, 4.184, -7.141], [-4.128, 8.309, -7.368], [-0.055, 0.003, -7.402], [0.114, 4.166, -7.273], [-0.019, 8.335, -7.231], [-6.321, 4.16, -5.928], [2.149, 4.147, -5.932], [2.084, 8.311, -5.939], [-2.021, 4.145, -5.921], [-2.107, 8.318, -5.924], [-2.077, 10.385, -4.323], [-6.231, 6.231, -4.323], [2.077, 6.231, -4.323], [-2.077, 2.077, -4.323], [-2.077, 6.231, -4.323], [-4.154, 2.077, -2.726], [-4.154, 6.231, -2.726], [-4.154, 10.385, -2.726], [0.0, 2.077, -2.726], [0.0, 6.231, -2.726], [-4.154, 4.154, -1.363], [-4.154, 8.308, -1.363], [0.0, 0.0, -1.363], [0.0, 4.154, -1.363], [0.0, 8.308, -1.363], [-6.231, 4.154, 0.0], [2.077, 4.154, 0.0], [2.077, 8.308, 0.0], [-2.077, 4.154, 0.0], [-2.077, 8.308, 0.0], [-2.077, 10.385, 1.597], [-6.231, 6.231, 1.597], [2.077, 6.231, 1.597], [-2.077, 2.077, 1.597], [-2.077, 6.231, 1.597], [-4.154, 2.077, 3.195], [-4.154, 6.231, 3.195], [-4.154, 10.385, 3.195], [0.0, 2.077, 3.195], [0.0, 6.231, 3.195], [-4.154, 4.154, 4.557], [-4.154, 8.308, 4.557], [0.0, 0.0, 4.557], [0.0, 4.154, 4.557], [0.0, 8.308, 4.557], [-6.232, 4.057, 5.905], [2.072, 4.161, 5.908], [2.062, 8.345, 5.928], [-2.059, 4.222, 5.869], [-2.076, 8.3, 5.936], [-6.258, 6.166, 7.407], [-2.098, 2.189, 7.466], [-1.995, 6.228, 7.558], [2.039, 6.248, 7.524], [-2.145, 10.324, 7.612], [0.019, 2.097, 9.02], [-4.19, 6.202, 9.048], [-4.134, 2.119, 9.107], [-4.262, 10.341, 9.227], [0.04, 6.277, 9.366], [3.662, 8.38, 10.378], [0.803, 4.023, 10.422], [0.971, 8.502, 10.443], [-4.236, 4.134, 10.577], [-4.863, 8.403, 10.813], [-2.483, 6.518, 11.213], [-6.767, 4.484, 12.088], [-1.038, 3.722, 12.258], [-0.63, 8.774, 12.313], [2.359, 6.129, 12.484], [-6.327, 7.272, 13.33], [-3.147, 9.781, 13.311], [2.797, 8.881, 13.367], [-3.791, 3.786, 13.494], [-0.278, 6.255, 13.757], [-3.382, 6.676, 14.218], [-6.761, 4.229, 14.544], [0.106, 9.313, 14.616], [-0.843, 3.476, 14.712], [2.486, 5.859, 14.861], [-4.439, 8.294, 15.76], [-1.395, 10.816, 15.769], [-2.209, 5.151, 15.823], [0.405, 1.765, 15.8], [1.23, 7.608, 15.922], [0.781, 4.68, 17.079], [-1.673, 7.968, 17.082], [-4.182, 11.307, 17.066], [-2.546, 2.199, 17.008], [-5.024, 5.488, 16.974], [-2.155, 5.059, 18.232], [-4.598, 8.37, 18.179], [1.208, 7.584, 18.287], [-1.279, 10.904, 18.188], [0.361, 1.738, 18.201], [-0.827, 3.443, 19.428], [-3.341, 6.759, 19.45], [2.503, 5.911, 19.423], [-0.006, 9.285, 19.448], [-6.672, 4.254, 19.423], [-6.261, 7.17, 20.628], [-0.442, 6.326, 20.638], [-2.93, 9.656, 20.635], [2.885, 8.827, 20.653], [-3.763, 3.84, 20.638], [-0.882, 3.392, 21.848], [-3.374, 6.736, 21.856], [2.454, 5.91, 21.837], [-0.053, 9.217, 21.859], [-6.678, 4.26, 21.838], [0.421, 1.784, 23.074], [-2.086, 5.091, 23.044], [-4.568, 8.447, 23.047], [1.247, 7.586, 23.074], [-1.234, 10.937, 23.036], [-4.982, 5.51, 24.25], [0.818, 4.67, 24.245], [-1.684, 8.008, 24.233], [-4.156, 11.323, 24.282], [-2.513, 2.183, 24.276]]}}], "notes_on_the_results": {"notes": ["at electron barriers under 0.17 eV the Fermi level is inside r²SCAN's own conduction band, whose electrons may hold the barrier up", "in 1 of its 2 cells the two crystals have mixed, so the interface isn't abrupt: the barrier there is that of the mixed layer found, and not of the contact's own crystal and face, and the interface energy includes the heat of that reaction, as far as this thin cell and short search let it go", "the search could add or remove atoms at the chemical potentials given, as if from a reservoir, and the interface energy includes what that gained; had the two crystals been their only source, with pure elements left over or the alloy's proportions shifted, the same cells would give 0.65 J/m², or less if those elements reacted in turn", "along (001) this ordered alloy is a stack of pure planes, and the search tried only three of each face's four endings, so which parent compound's layer meets the contact, and a surplus of up to a plane, may come from that limit or from only a slight preference", "the calculated gap is 0.2 to 0.4 eV narrower than the measured one"]}, "run_times": ["structure search with the learned potential PET-MAD, 2 runs (117 to 151 atoms): 496 to 530 s each on 16 vCPUs (AMD EPYC).", "r²SCAN relaxation in our DFT code, 2 runs (117 to 151 atoms): 195 to 514 s each on 16 vCPUs (AMD EPYC).", "r²SCAN single point in our DFT code (117 atoms): 814 s on 16 vCPUs (AMD EPYC).", "r²SCAN single point in our DFT code (151 atoms): 189 s on 60 vCPUs (AMD EPYC)."]}